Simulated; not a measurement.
{"formula": "Ba2ZnZrSe5", "space_group": "Cmc2_1", "property": "band gap", "method": {"name": "HSE06, without phonons or spin–orbit coupling, but for the values that name the coupling", "program": "dft", "known_error": "In our tests on 150 semiconductors to which it gave 1 to 4 eV, HSE06 missed the measured gap by 0.3 eV on average, and was up to about 1 eV too narrow in ionic ones."}, "notes": ["The change that spin–orbit coupling makes to the gap is from HSE06 made self-consistent with it.", "In our tests on 16 gaps under 4 eV, HSE06 with the coupling was 0.2 eV narrower than measured on average, and it can be 1 eV narrower in an ionic crystal.", "Coordinates of k are in the reciprocal axes of the conventional cell."], "structure": {"cell": {"a": 4.127, "b": 18.56, "c": 13.041}, "sites": [["Ba", "4a", 0, 0.1136, 0], ["Ba", "4a", 0, 0.1264, 0.3765], ["Zn", "4a", 0, 0.4417, 0.2457], ["Zr", "4a", 0, 0.2073, 0.6737], ["Se", "4a", 0, 0.0594, 0.6427], ["Se", "4a", 0, 0.2891, 0.0371], ["Se", "4a", 0, 0.3056, 0.3153], ["Se", "4a", 0, 0.3476, 0.6851], ["Se", "4a", 0, 0.4995, 0.408]], "relaxed_in": "r²SCAN+rVV10", "starting_structure": "a calculated one from the Alexandria database"}, "values": {"band_gap_eV": 1.33, "gap_type": "indirect", "valence_top_at": "Γ", "conduction_bottom_at": "zone-boundary point k = (0, 1, 0)", "least_direct_gap_eV": 1.4, "least_direct_gap_at": "Γ", "band_gap_with_spin_orbit_eV": 1.2, "least_direct_gap_with_spin_orbit_eV": 1.27}, "ground_state": {"method": "r²SCAN+rVV10", "program": "dft", "energy_above_hull_meV_per_atom": 24, "band_gap_eV": 0.88, "magnetic_order": "none"}, "run_times": {"this_property": ["HSE06 single point with band energies (18 atoms, 40 k-points, bands at 2 k-points): 36 s on 32 vCPUs (AMD EPYC).", "HSE06 single point with band energies (18 atoms, 10 k-points, bands at 3 k-points): 24 s on 16 vCPUs (AMD EPYC).", "r²SCAN+SOC single point with band energies (18 atoms, 24 k-points, with a search for the band edges over many further k-points): 48 s on 16 vCPUs (AMD EPYC).", "HSE06+SOC single point with band energies (18 atoms, 10 k-points, bands at 1 k-point): 98 s on 32 vCPUs (AMD EPYC).", "r²SCAN single point, 2 runs (18 atoms): 19 s (20 k-points) and 45 s (80 k-points) on 4 vCPUs (AMD EPYC).", "r²SCAN single point with band energies, 2 runs (18 atoms, 80 k-points): 16 s (bands at 8 k-points) and 35 s (bands at 69 k-points) on 16 vCPUs (AMD EPYC).", "Together these used 1.8 vCPU-hours."]}}